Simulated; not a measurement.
{"subject": "A step of wet etching: the Si–Sb bond of Si(OH)₃–SbH₂, attacked in water by HF, with 3 further water molecules", "context": "The cluster is a free molecule that stands for one site of antimony-doped silicon, with no lattice to hold it. The etchant is met in dilute HF. Clusters and etchants are crossed systematically, so this needn't be a workable etch, and one step's rate isn't a film's etch rate.", "cluster_smiles": "O[Si:1](O)(O)[SbH2:2]", "etchant_smiles": "[FH:3]", "numbered_atoms": "1 is the centre, 2 leaves it, and 3 or an atom like it attacks. Protons on N, O, S and halogens are free to move, so the names are of the starting forms.", "total_charge": 0, "method": {"search": "A learned potential (OrbMol-v2), with a correction for the solvent that we fitted to DFT, searched at random for the complexes, intermediates and saddles, with protons passing directly or by way of the other molecules. It kept only paths on which the named etchant breaks the named bond, though a water may bind the centre too, and which leave the cluster's other bonds whole. So an attack by another of the molecules, on another bond or on a capping group may be faster. Most of that search ran on a quicker network that we taught to copy the potential, which then refined the lowest. All structures are closed shells, so no path by way of radicals, or of the solid's own electrons and holes, was searched.", "structures_and_vibrations": "B3LYP-D4 in PySCF, in a C-PCM continuum of water with SMD's radii (but at least 2 Å for metals), then converged the lowest candidates, followed each saddle downhill to both its ends by relaxations in short steps, and gave the vibrations, by differences of its forces. Its basis is def2-SVP on H to F, and def2-TZVP on heavier atoms without the main groups' f functions, with diffuse functions on N, chalcogens and halogens. Every structure, vibration and energy here is from DFT or beyond. ", "energies": "Final energies are single points by PySCF, in the def2-TZVPD basis with density fitting, in SMD's continuum of water at 25 °C, with SMD18's radii for Br and I and at least 2 Å for each metal. Elements past Kr have def2's scalar-relativistic core potentials, and there is no other relativity, no spin–orbit coupling and no counterpoise correction. The second continuum is C-PCM, with 1.2 times the van der Waals radii (1.32 Å for H, and at least 2.4 Å for metals) and no surface tensions. The values in a vacuum are on the same structures. There most ions with two or more negative charges don't bind their last electrons, which only the basis holds in. CCSD(T) is a composite estimate of its basis limit in a vacuum, with ωB97M-V's solvation energy added: Hartree–Fock in quadruple zeta, MP2's correlation extrapolated from triple and quadruple zeta (both by PySCF), and Psi4's DLPNO-CCSD(T) less its local MP2 in triple zeta, with its normal cut-offs, but for a tight one on pairs and looser ones on triples. The bases are jun-cc-pV(n+d)Z for H, B to F and Al to Cl, cc-pwCVnZ for the d block, and aug-cc-pwCVnZ less its highest diffuse shell for the heavier p block, with core potentials from Cu on. The d block's outer cores and the heavier p block's d shells are correlated, and other cores are frozen. On 14 small reactions of ours, the local approximation was 0.014 eV (0.6% of their mean size) from canonical CCSD(T) on average, and at most 0.04 eV (3%), and bound every complex a little too weakly.", "charges_and_bond_orders": "Charges, Wiberg's bond orders (both in intrinsic atomic orbitals) and frontier levels are ωB97M-V's in SMD. Atoms are numbered by their lines in that point's own structure, and angles are in degrees.", "free_energies": "A free energy adds to each method's energy the zero-point and thermal terms of a rigid rotor and harmonic oscillator, with Grimme's free-rotor entropy for soft modes, at 1 mol/L. Each state is the lowest arrangement that was found for it, with no symmetry number or entropy of conformers, so values are for one bond. Changes of conformer and of hydrogen bonds, the moves of protons away from an intermediate's centre or within the reactants' and products' complexes, and a metal's uptake of water are all taken to be fast.", "barriers_and_rates": "The barrier is the largest rise in free energy along the path, from the separate reactants, their complex, or any intermediate that is reached before that rise's top. B3LYP-D4, with estimated thermal terms, judges which minima off the path are so reached. But where such a minimum seemed deep enough to raise the barrier, and its way in lay within about 30 kJ/mol of that top, ωB97M-V at 25 °C settles it for all methods. Every method's barrier is along the path that is lowest by ωB97M-V, which needn't be its own lowest. Rates are Eyring's, with no tunnelling or recrossing. The continuum is that of pure water at 25 °C at every temperature, which is a rough stand-in for a hot or concentrated bath, and its own entropy is counted in the energy. Bringing molecules together costs a gas's entropy here, so a barrier from the separate reactants probably grows too fast with temperature, by roughly 15 kJ/mol in 100 K, and these rates give no reliable activation energy."}, "known_errors": "These calculations missed their check against measurements, in every method. On 31 measured rates of molecules in water, ωB97M-V's barriers are 13 kJ/mol (17%) off on average, which is over a hundredfold in rate. It orders 49 of 53 clearly different pairs of molecules' rates rightly, but its differences are about as far off as the measured ones are large. Against 19 etch rates of Si, Ge and their compounds, each taken as one site's barrier, it's 27 kJ/mol (30%) off, and orders only 16 of 21 clear pairs rightly, so it doesn't predict selectivities. Its 22 activation energies are 30 kJ/mol (51%) too low on average. No molecule tested an oxidation, fluoride's attack on Si, or any bond of Si or Ge but Si–O, and nothing tested HfO₂, ZrO₂, a low-k film or any III–V compound but AlN. In our own tests, three new searches in place of the one, with an earlier and less thorough way of following them up, moved 102 barriers by 4 kJ/mol (6%) on average, 13 of them by over 10, and by at most 26. Converging and vibrating the structures again in a triple-zeta basis on every atom moved 21 smaller cases' barriers by 1.2 kJ/mol (1.4%) on average, and by at most 4. The forces leave out the grid's response. Adding it, on a finer grid, moved 34 structures' free energies by 0.3 kJ/mol on average (0.4% of a typical barrier), and by at most 3.", "separate_reactants": {"about": "The zero of every level is the cluster alone at 1 mol/L, and the etchant together with its waters at 1 mol/L, each in the continuum.", "cluster": {"centre": "Si2", "centre's_charge": 1.55, "centre's_neighbours": [{"atoms": "Si2–Sb5", "group": "SbH₂, which leaves", "length_ang": 2.591, "bond_order": 0.91, "charge": 0.13}, {"atoms": "Si2–O1", "group": "OH", "length_ang": 1.649, "bond_order": 0.73, "charge": -0.92, "hydrogen_bonds_accepted": 0, "angle_from_the_leaving_atom": 112}, {"atoms": "Si2–O3", "group": "OH", "length_ang": 1.649, "bond_order": 0.73, "charge": -0.92, "hydrogen_bonds_accepted": 0, "angle_from_the_leaving_atom": 112}, {"atoms": "Si2–O4", "group": "OH", "length_ang": 1.649, "bond_order": 0.74, "charge": -0.92, "hydrogen_bonds_accepted": 0, "angle_from_the_leaving_atom": 115}], "highest_filled_eV": -8.813, "lowest_empty_eV": 0.687}, "etchant_with_its_waters": {"molecules": "HF + 3 H₂O", "highest_filled_eV": -11.694}}, "mechanism": "associative: the centre takes a new group, and the bond breaks afterwards", "lowest_path_found": [{"point": "the reactants' complex", "molecules": "SbSiH₅O₃ + HF + 3 H₂O", "free_energy_at_25_C_kJ_per_mol": {"ωB97M-V": 23.2, "PBE0-D3(BJ)": 16.1, "r²SCAN-D4": 14.9, "LC-ωPBE-D3(BJ)": 21.2, "ωB97M-V in C-PCM": 21.4}, "energy_without_thermal_terms_by_ωB97M-V_kJ_per_mol": -30.6, "centre": "Si2", "centre's_charge": 1.52, "centre's_neighbours": [{"atoms": "Si2–Sb5", "group": "SbH₂, which leaves", "length_ang": 2.584, "bond_order": 0.93, "charge": 0.17}, {"atoms": "Si2–O1", "group": "OH", "length_ang": 1.628, "bond_order": 0.81, "charge": -0.93, "hydrogen_bonds_accepted": 0, "angle_from_the_leaving_atom": 108}, {"atoms": "Si2–O3", "group": "OH", "length_ang": 1.661, "bond_order": 0.7, "charge": -0.88, "hydrogen_bonds_accepted": 1, "angle_from_the_leaving_atom": 112}, {"atoms": "Si2–O4", "group": "OH", "length_ang": 1.665, "bond_order": 0.7, "charge": -0.88, "hydrogen_bonds_accepted": 1, "angle_from_the_leaving_atom": 114}]}, {"point": "saddle 1", "what": "Between the two ends of its descents, Si2–F6 forms, H15 moves from F6 to O9 and H21 moves from O9 to O8.", "unstable_mode_per_cm": "342i", "that_mode_mostly_changes": ["O8–H21", "O9–H21"], "free_energy_at_25_C_kJ_per_mol": {"ωB97M-V": 54.2, "PBE0-D3(BJ)": 54.1, "r²SCAN-D4": 46.5, "LC-ωPBE-D3(BJ)": 52.5, "ωB97M-V in C-PCM": 65.6}, "energy_without_thermal_terms_by_ωB97M-V_kJ_per_mol": -6.5, "centre": "Si2", "centre's_charge": 1.56, "centre's_neighbours": [{"atoms": "Si2–Sb5", "group": "SbH₂, which leaves", "length_ang": 2.617, "bond_order": 0.85, "charge": 0.03}, {"atoms": "Si2–O1", "group": "OH", "length_ang": 1.721, "bond_order": 0.61, "charge": -0.96, "hydrogen_bonds_accepted": 0, "angle_from_the_leaving_atom": 95}, {"atoms": "Si2–O3", "group": "OH", "length_ang": 1.677, "bond_order": 0.71, "charge": -0.92, "hydrogen_bonds_accepted": 0, "angle_from_the_leaving_atom": 122}, {"atoms": "Si2–O4", "group": "OH", "length_ang": 1.693, "bond_order": 0.66, "charge": -0.88, "hydrogen_bonds_accepted": 1, "angle_from_the_leaving_atom": 118}, {"atoms": "Si2–F6", "group": "F", "length_ang": 1.904, "bond_order": 0.35, "charge": -0.63, "hydrogen_bonds_accepted": 1, "angle_from_the_leaving_atom": 86}], "other_changing_bonds": [{"atoms": "F6–H15", "length_ang": 1.518, "bond_order": 0.15}, {"atoms": "O8–H21", "length_ang": 1.258, "bond_order": 0.38}, {"atoms": "O9–H21", "length_ang": 1.163, "bond_order": 0.46}]}, {"point": "intermediate 1", "what": "an adduct", "molecules": "SbSiH₅O₃F⁻ + H₃O⁺ + 2 H₂O", "free_energy_at_25_C_kJ_per_mol": {"ωB97M-V": 39.8, "PBE0-D3(BJ)": 38.6, "r²SCAN-D4": 31.2, "LC-ωPBE-D3(BJ)": 41.2, "ωB97M-V in C-PCM": 38.8}, "energy_without_thermal_terms_by_ωB97M-V_kJ_per_mol": -32.7, "centre": "Si2", "centre's_charge": 1.56, "centre's_neighbours": [{"atoms": "Si2–Sb5", "group": "SbH₂, which leaves", "length_ang": 2.617, "bond_order": 0.86, "charge": 0.06}, {"atoms": "Si2–O1", "group": "OH", "length_ang": 1.697, "bond_order": 0.67, "charge": -0.88, "hydrogen_bonds_accepted": 1, "angle_from_the_leaving_atom": 123}, {"atoms": "Si2–O3", "group": "OH", "length_ang": 1.694, "bond_order": 0.67, "charge": -0.88, "hydrogen_bonds_accepted": 1, "angle_from_the_leaving_atom": 121}, {"atoms": "Si2–O4", "group": "OH", "length_ang": 1.788, "bond_order": 0.52, "charge": -0.85, "hydrogen_bonds_accepted": 1, "angle_from_the_leaving_atom": 93}, {"atoms": "Si2–F6", "group": "F", "length_ang": 1.753, "bond_order": 0.46, "charge": -0.66, "hydrogen_bonds_accepted": 0, "angle_from_the_leaving_atom": 87}]}, {"point": "saddle 2", "what": "Between the two ends of its descents, Si2–Sb5 breaks.", "unstable_mode_per_cm": "90i", "that_mode_mostly_changes": ["Si2–Sb5"], "free_energy_at_25_C_kJ_per_mol": {"ωB97M-V": 46.6, "PBE0-D3(BJ)": 47.6, "r²SCAN-D4": 40.5, "LC-ωPBE-D3(BJ)": 59.0, "ωB97M-V in C-PCM": 50.8}, "energy_without_thermal_terms_by_ωB97M-V_kJ_per_mol": -23.1, "centre": "Si2", "centre's_charge": 1.84, "centre's_neighbours": [{"atoms": "Si2–Sb5", "group": "SbH₂, which leaves", "length_ang": 3.212, "bond_order": 0.36, "charge": -0.4}, {"atoms": "Si2–O1", "group": "OH", "length_ang": 1.662, "bond_order": 0.71, "charge": -0.87, "hydrogen_bonds_accepted": 1, "angle_from_the_leaving_atom": 85}, {"atoms": "Si2–O3", "group": "OH", "length_ang": 1.661, "bond_order": 0.71, "charge": -0.87, "hydrogen_bonds_accepted": 1, "angle_from_the_leaving_atom": 85}, {"atoms": "Si2–O4", "group": "OH", "length_ang": 1.647, "bond_order": 0.76, "charge": -0.9, "hydrogen_bonds_accepted": 0, "angle_from_the_leaving_atom": 86}, {"atoms": "Si2–F6", "group": "F", "length_ang": 1.662, "bond_order": 0.53, "charge": -0.6, "hydrogen_bonds_accepted": 1, "angle_from_the_leaving_atom": 179}]}, {"point": "intermediate 2", "what": "an intermediate with the bond broken and a new group on the centre", "molecules": "SiH₃O₃F + SbH₂⁻ + H₃O⁺ + 2 H₂O", "free_energy_at_25_C_kJ_per_mol": {"ωB97M-V": 14.1, "PBE0-D3(BJ)": 16.0, "r²SCAN-D4": 8.4, "LC-ωPBE-D3(BJ)": 24.6, "ωB97M-V in C-PCM": 13.4}, "energy_without_thermal_terms_by_ωB97M-V_kJ_per_mol": -40.1, "centre": "Si2", "centre's_charge": 2.01, "centre's_neighbours": [{"atoms": "Si2–Sb5", "group": "SbH₂, which leaves", "length_ang": 4.816, "bond_order": 0, "charge": -0.49}, {"atoms": "Si2–O1", "group": "OH", "length_ang": 1.613, "bond_order": 0.8, "charge": -0.93, "hydrogen_bonds_accepted": 0, "angle_from_the_leaving_atom": 77}, {"atoms": "Si2–O3", "group": "OH", "length_ang": 1.616, "bond_order": 0.78, "charge": -0.92, "hydrogen_bonds_accepted": 0, "angle_from_the_leaving_atom": 40}, {"atoms": "Si2–O4", "group": "OH", "length_ang": 1.638, "bond_order": 0.73, "charge": -0.89, "hydrogen_bonds_accepted": 1, "angle_from_the_leaving_atom": 116}, {"atoms": "Si2–F6", "group": "F", "length_ang": 1.608, "bond_order": 0.62, "charge": -0.59, "hydrogen_bonds_accepted": 0, "angle_from_the_leaving_atom": 130}], "imaginary_modes_counted_as_real_per_cm": ["66i"]}, {"point": "saddle 3", "what": "Between the two ends of its descents, H20 moves from O9 to Sb5.", "unstable_mode_per_cm": "897i", "that_mode_mostly_changes": ["O9–H20", "Sb5–H20"], "free_energy_at_25_C_kJ_per_mol": {"ωB97M-V": 16.9, "PBE0-D3(BJ)": 17.1, "r²SCAN-D4": 5.2, "LC-ωPBE-D3(BJ)": 29.0, "ωB97M-V in C-PCM": 13.7}, "energy_without_thermal_terms_by_ωB97M-V_kJ_per_mol": -36.0, "centre": "Si2", "centre's_charge": 2.01, "centre's_neighbours": [{"atoms": "Si2–Sb5", "group": "SbH₂, which leaves", "length_ang": 5.423, "bond_order": 0, "charge": -0.31}, {"atoms": "Si2–O1", "group": "OH", "length_ang": 1.616, "bond_order": 0.79, "charge": -0.93, "hydrogen_bonds_accepted": 0, "angle_from_the_leaving_atom": 69}, {"atoms": "Si2–O3", "group": "OH", "length_ang": 1.617, "bond_order": 0.78, "charge": -0.93, "hydrogen_bonds_accepted": 0, "angle_from_the_leaving_atom": 107}, {"atoms": "Si2–O4", "group": "OH", "length_ang": 1.644, "bond_order": 0.71, "charge": -0.89, "hydrogen_bonds_accepted": 1, "angle_from_the_leaving_atom": 50}, {"atoms": "Si2–F6", "group": "F", "length_ang": 1.602, "bond_order": 0.63, "charge": -0.58, "hydrogen_bonds_accepted": 0, "angle_from_the_leaving_atom": 145}], "other_changing_bonds": [{"atoms": "Sb5–H20", "length_ang": 2.11, "bond_order": 0.47}, {"atoms": "O9–H20", "length_ang": 1.176, "bond_order": 0.46}]}, {"point": "the products' complex", "molecules": "SiH₃O₃F + SbH₃ + 3 H₂O", "free_energy_at_25_C_kJ_per_mol": {"ωB97M-V": -92.4, "PBE0-D3(BJ)": -76.3, "r²SCAN-D4": -87.3, "LC-ωPBE-D3(BJ)": -83.9, "ωB97M-V in C-PCM": -84.8}, "energy_without_thermal_terms_by_ωB97M-V_kJ_per_mol": -136.9, "centre": "Si2", "centre's_charge": 1.99, "centre's_neighbours": [{"atoms": "Si2–Sb5", "group": "SbH₃, which leaves", "length_ang": 4.426, "bond_order": 0, "charge": 0.34}, {"atoms": "Si2–O1", "group": "OH", "length_ang": 1.618, "bond_order": 0.79, "charge": -0.94, "hydrogen_bonds_accepted": 0}, {"atoms": "Si2–O3", "group": "OH", "length_ang": 1.619, "bond_order": 0.79, "charge": -0.95, "hydrogen_bonds_accepted": 0}, {"atoms": "Si2–O4", "group": "OH", "length_ang": 1.622, "bond_order": 0.78, "charge": -0.94, "hydrogen_bonds_accepted": 0}, {"atoms": "Si2–F6", "group": "F", "length_ang": 1.619, "bond_order": 0.6, "charge": -0.6, "hydrogen_bonds_accepted": 0}], "imaginary_modes_counted_as_real_per_cm": ["15i"]}], "barrier": {"at_25_C_kJ_per_mol": {"ωB97M-V": 54.2, "PBE0-D3(BJ)": 54.1, "r²SCAN-D4": 46.5, "LC-ωPBE-D3(BJ)": 59.0, "ωB97M-V in C-PCM": 65.6}, "range_over_the_methods_kJ_per_mol": 19.1, "that_range_as_percent_of_ωB97M-V's_barrier": 35, "by_ωB97M-V_it_runs": "from the separate reactants to saddle 1", "its_parts_by_ωB97M-V_kJ_per_mol": {"energy_in_a_vacuum": 26.8, "the_continuum": -33.3, "zero_point_energy": 6.4, "thermal_enthalpy": -2.6, "minus_T_times_entropy": 56.9}, "the_same_rise_by_the_structures'_B3LYP-D4_kJ_per_mol": 62.7}, "rates": [{"celsius": 25, "barrier_by_ωB97M-V_kJ_per_mol": 54.2, "log10_of_the_rate_per_second_with_1_mol_per_L_of_etchant": {"ωB97M-V": 3.3, "PBE0-D3(BJ)": 3.3, "r²SCAN-D4": 4.6, "LC-ωPBE-D3(BJ)": 2.5, "ωB97M-V in C-PCM": 1.3}, "log10_of_the_dilute_rate_constant_from_the_separate_reactants_by_ωB97M-V_L_per_mol_s": 3.3}, {"celsius": 80, "barrier_by_ωB97M-V_kJ_per_mol": 65.3, "log10_of_the_rate_per_second_with_1_mol_per_L_of_etchant": {"ωB97M-V": 3.2, "PBE0-D3(BJ)": 3.2, "r²SCAN-D4": 4.3, "LC-ωPBE-D3(BJ)": 2.5, "ωB97M-V in C-PCM": 1.5}}], "another_path": {"mechanism": "associative: the centre takes a new group, and the bond breaks afterwards", "points": ["the reactants' complex", "saddle 1", "intermediate 1", {"point": "saddle 4", "what": "Between the two ends of its descents, H21 moves from O9 to O4.", "unstable_mode_per_cm": "461i", "that_mode_mostly_changes": ["O4–H21", "O9–H21"], "free_energy_at_25_C_kJ_per_mol": {"ωB97M-V": 33.2, "PBE0-D3(BJ)": 31.9, "r²SCAN-D4": 24.4, "LC-ωPBE-D3(BJ)": 34.1, "ωB97M-V in C-PCM": 31.7}, "energy_without_thermal_terms_by_ωB97M-V_kJ_per_mol": -33.0, "note": "By ωB97M-V, with the thermal terms, it lies under a neighbouring minimum, and so is no barrier from that side.", "centre": "Si2", "centre's_charge": 1.56, "centre's_neighbours": [{"atoms": "Si2–Sb5", "group": "SbH₂, which leaves", "length_ang": 2.612, "bond_order": 0.88, "charge": 0.08}, {"atoms": "Si2–O1", "group": "OH", "length_ang": 1.692, "bond_order": 0.67, "charge": -0.88, "hydrogen_bonds_accepted": 1, "angle_from_the_leaving_atom": 123}, {"atoms": "Si2–O3", "group": "OH", "length_ang": 1.69, "bond_order": 0.68, "charge": -0.88, "hydrogen_bonds_accepted": 1, "angle_from_the_leaving_atom": 120}, {"atoms": "Si2–O4", "group": "OH", "length_ang": 1.821, "bond_order": 0.48, "charge": -0.8, "hydrogen_bonds_accepted": 1, "angle_from_the_leaving_atom": 92}, {"atoms": "Si2–F6", "group": "F", "length_ang": 1.742, "bond_order": 0.47, "charge": -0.66, "hydrogen_bonds_accepted": 0, "angle_from_the_leaving_atom": 89}], "other_changing_bonds": [{"atoms": "O4–H21", "length_ang": 1.259, "bond_order": 0.37}, {"atoms": "O9–H21", "length_ang": 1.166, "bond_order": 0.46}]}, {"point": "intermediate 3", "what": "an adduct", "molecules": "SbSiH₆O₃F + 3 H₂O", "free_energy_at_25_C_kJ_per_mol": {"ωB97M-V": 28.3, "PBE0-D3(BJ)": 32.2, "r²SCAN-D4": 27.5, "LC-ωPBE-D3(BJ)": 32.5, "ωB97M-V in C-PCM": 27.4}, "energy_without_thermal_terms_by_ωB97M-V_kJ_per_mol": -42.5, "centre": "Si2", "centre's_charge": 1.54, "centre's_neighbours": [{"atoms": "Si2–Sb5", "group": "SbH₂, which leaves", "length_ang": 2.6, "bond_order": 0.9, "charge": 0.12}, {"atoms": "Si2–O1", "group": "OH", "length_ang": 1.681, "bond_order": 0.69, "charge": -0.88, "hydrogen_bonds_accepted": 1, "angle_from_the_leaving_atom": 123}, {"atoms": "Si2–O3", "group": "OH", "length_ang": 1.679, "bond_order": 0.69, "charge": -0.88, "hydrogen_bonds_accepted": 1, "angle_from_the_leaving_atom": 120}, {"atoms": "Si2–O4", "group": "OH₂", "length_ang": 1.944, "bond_order": 0.38, "charge": -0.71, "hydrogen_bonds_accepted": 0, "angle_from_the_leaving_atom": 89}, {"atoms": "Si2–F6", "group": "F", "length_ang": 1.711, "bond_order": 0.5, "charge": -0.65, "hydrogen_bonds_accepted": 0, "angle_from_the_leaving_atom": 92}]}, {"point": "saddle 5", "what": "Between the two ends of its descents, Si2–Sb5 breaks and H10 moves from O1 to O7.", "unstable_mode_per_cm": "184i", "that_mode_mostly_changes": ["O7–H10", "O1–H10"], "free_energy_at_25_C_kJ_per_mol": {"ωB97M-V": 51.2, "PBE0-D3(BJ)": 53.4, "r²SCAN-D4": 46.0, "LC-ωPBE-D3(BJ)": 62.2, "ωB97M-V in C-PCM": 48.2}, "energy_without_thermal_terms_by_ωB97M-V_kJ_per_mol": 1.0, "centre": "Si2", "centre's_charge": 1.91, "centre's_neighbours": [{"atoms": "Si2–Sb5", "group": "SbH₂, which leaves", "length_ang": 3.37, "bond_order": 0.27, "charge": -0.46}, {"atoms": "Si2–O1", "group": "OH₂", "length_ang": 1.699, "bond_order": 0.59, "charge": -0.77, "hydrogen_bonds_accepted": 0, "angle_from_the_leaving_atom": 178}, {"atoms": "Si2–O3", "group": "OH", "length_ang": 1.639, "bond_order": 0.76, "charge": -0.88, "hydrogen_bonds_accepted": 1, "angle_from_the_leaving_atom": 80}, {"atoms": "Si2–O4", "group": "OH", "length_ang": 1.63, "bond_order": 0.78, "charge": -0.9, "hydrogen_bonds_accepted": 0, "angle_from_the_leaving_atom": 83}, {"atoms": "Si2–F6", "group": "F", "length_ang": 1.613, "bond_order": 0.62, "charge": -0.58, "hydrogen_bonds_accepted": 0, "angle_from_the_leaving_atom": 82}], "other_changing_bonds": [{"atoms": "O1–H10", "length_ang": 1.113, "bond_order": 0.51}, {"atoms": "O7–H10", "length_ang": 1.324, "bond_order": 0.32}]}, "intermediate 2", "saddle 3", "the products' complex"], "barrier_at_25_C_kJ_per_mol": {"ωB97M-V": 54.2, "PBE0-D3(BJ)": 54.1, "r²SCAN-D4": 46.5, "LC-ωPBE-D3(BJ)": 62.2, "ωB97M-V in C-PCM": 65.6}}, "net_reaction": {"about": "That bond's reaction with the neutral reagent, between separate molecules in the continuum with no explicit water, each at 1 mol/L but for water, which is pure. Against eight measured equilibria, ωB97M-V's net reactions are 28 kJ/mol (109%) too favourable for the four in which HF replaces a borate's OH, and 6 (47%) off on average for the rest. Against the NBS tables (Wagman et al., J. Phys. Chem. Ref. Data 11, Suppl. 2, 1982), ωB97M-V in SMD hydrates a lone HF 14 kJ/mol (43%) too weakly, and a water 4 kJ/mol (16%) too strongly, which by itself makes the side with HF too high.", "smiles": "F + O[Si](O)(O)[SbH2] >> O[Si](O)(O)F + [SbH3]", "free_energy_at_25_C_kJ_per_mol": {"ωB97M-V": -131.2, "PBE0-D3(BJ)": -114.1, "r²SCAN-D4": -130.7, "LC-ωPBE-D3(BJ)": -121.8, "CCSD(T)": -128.7, "ωB97M-V in C-PCM": -133.1}, "energy_without_thermal_terms_by_ωB97M-V_kJ_per_mol": -120.9}, "starts_in_the_search": 9199, "series": ["Si(OH)₃ bound to a dopant, in which what changes is the group that leaves", "Si(OH)₃–SbH₂ with each etchant"], "structures_ang": {"the separate cluster": ["O 0.815 0.222 -1.832", "Si -0.165 0.022 -0.521", "O -1.579 0.790 -0.883", "O -0.522 -1.587 -0.462", "Sb 0.919 0.973 1.632", "H 1.217 1.092 -1.980", "H -2.272 0.823 -0.206", "H 0.156 -2.198 -0.134", "H 1.815 -0.481 1.826", "H -0.384 0.344 2.561"], "the reactants' complex": ["O 0.293 1.705 1.020", "Si -0.988 1.171 0.169", "O -0.443 0.820 -1.360", "O -1.543 -0.293 0.737", "Sb -2.768 3.044 0.155", "F 2.140 0.087 1.896", "O -0.169 -2.668 0.371", "O 2.242 -1.570 0.235", "O 2.065 -0.150 -2.002", "H 0.994 1.081 1.357", "H -1.082 0.493 -2.013", "H -2.057 -0.299 1.560", "H -3.853 2.002 -0.678", "H -3.352 2.503 1.679", "H 1.357 -2.044 0.260", "H -0.725 -1.861 0.475", "H -0.462 -3.074 -0.459", "H 2.247 -1.066 -0.633", "H 2.205 -0.735 1.097", "H 2.702 0.579 -2.046", "H 1.195 0.276 -1.821"], "saddle 1": ["O 1.311 0.337 2.552", "Si 1.162 -0.540 1.079", "O 2.414 -1.610 1.397", "O -0.410 -1.000 1.508", "Sb 1.456 1.546 -0.474", "F 0.867 -1.528 -0.521", "O -2.190 1.042 1.122", "O -2.436 0.678 -1.460", "O -0.699 -0.753 -2.351", "H 2.136 0.836 2.626", "H 2.573 -2.241 0.679", "H -0.801 -1.631 0.886", "H 2.516 0.769 -1.583", "H 2.786 2.154 0.434", "H -0.069 -1.067 -1.624", "H -1.732 1.879 1.297", "H -1.541 0.337 1.372", "H -2.348 0.830 -0.462", "H -3.302 0.261 -1.603", "H -0.167 -0.227 -2.973", "H -1.525 -0.070 -1.902"], "intermediate 1": ["O 0.519 1.540 -0.450", "Si 0.922 -0.011 -1.010", "O 1.309 -1.159 0.174", "O -0.779 -0.548 -0.883", "Sb 1.055 -0.620 -3.552", "F 2.610 0.451 -1.113", "O -0.073 -1.790 2.429", "O -1.239 2.069 1.561", "O -1.943 -0.406 1.305", "H 1.281 2.139 -0.421", "H 2.255 -1.169 0.381", "H -1.342 -0.208 -1.594", "H -0.573 -0.181 -3.894", "H 1.617 0.941 -4.000", "H -0.742 2.288 2.364", "H 0.487 -1.651 1.622", "H -0.235 -2.745 2.475", "H -0.557 1.958 0.848", "H -1.753 0.563 1.553", "H -1.321 -0.976 1.875", "H -1.496 -0.485 0.331"], "saddle 2": ["O 1.473 -0.723 0.079", "Si 0.027 -1.028 -0.683", "O -1.366 -0.456 0.018", "O -0.057 -2.182 -1.855", "Sb -0.256 -3.452 1.405", "F 0.175 0.242 -1.745", "O 0.381 2.748 -0.706", "O -1.664 2.198 0.657", "O 2.230 1.834 0.738", "H 1.679 -1.355 0.786", "H -1.737 -1.055 0.689", "H -0.203 -3.080 -1.517", "H -1.865 -2.974 1.826", "H -0.874 -4.517 0.189", "H 2.076 0.878 0.532", "H 1.184 2.468 -0.094", "H 0.329 2.016 -1.363", "H -2.492 2.555 0.299", "H -1.680 1.228 0.459", "H 3.125 2.034 0.418", "H -0.486 2.621 -0.131"], "intermediate 2": ["O -0.920 0.072 2.022", "Si -0.682 1.477 1.266", "O 0.814 1.751 0.721", "O -1.670 1.729 -0.015", "Sb 3.396 -0.930 0.387", "F -1.008 2.599 2.370", "O -1.164 -2.152 0.498", "O 0.490 -1.291 -1.365", "O -0.491 0.841 -2.361", "H -1.020 -0.764 1.500", "H 1.489 1.036 0.732", "H -2.633 1.666 0.089", "H 3.008 0.235 1.608", "H 4.170 0.301 -0.549", "H 1.361 -1.070 -0.843", "H -2.072 -2.331 0.200", "H -0.858 -2.977 0.912", "H -0.168 -1.642 -0.684", "H 0.102 -0.423 -1.777", "H -1.118 0.641 -3.075", "H -1.027 1.233 -1.635"], "saddle 3": ["O -1.307 0.475 1.855", "Si -0.596 1.818 1.304", "O 0.999 1.924 1.553", "O -0.855 2.059 -0.301", "Sb -1.304 -1.779 -2.692", "F -1.262 3.026 2.120", "O -0.028 -1.745 0.998", "O 2.120 -0.218 0.277", "O 0.841 0.579 -1.903", "H -0.917 -0.395 1.573", "H 1.562 1.210 1.162", "H -1.742 1.905 -0.665", "H -0.909 -2.865 -1.399", "H -2.548 -1.066 -1.726", "H 3.025 -0.562 0.325", "H -0.381 -2.066 0.142", "H -0.021 -2.519 1.584", "H 1.519 -0.935 0.597", "H 1.441 0.226 -1.177", "H 0.114 -0.300 -2.189", "H 0.249 1.228 -1.439"], "the products' complex": ["O 0.338 -2.342 1.646", "Si -0.681 -1.815 0.505", "O 0.007 -1.775 -0.960", "O -1.372 -0.416 0.944", "Sb 0.937 2.292 0.185", "F -1.828 -2.956 0.483", "O -0.685 0.142 -2.678", "O -2.479 1.258 -0.882", "O 2.601 -0.950 2.022", "H 1.188 -1.843 1.790", "H -0.236 -1.063 -1.618", "H -1.810 0.175 0.281", "H 1.750 0.876 -0.345", "H 2.420 3.164 0.257", "H 1.096 1.817 1.830", "H 0.052 0.766 -2.774", "H -1.354 0.625 -2.143", "H -2.264 2.176 -0.649", "H -3.438 1.240 -1.028", "H 3.327 -1.305 1.485", "H 2.432 -0.067 1.650"], "saddle 4": ["O 0.526 1.554 -0.458", "Si 0.949 0.008 -1.001", "O 1.316 -1.131 0.192", "O -0.784 -0.531 -0.852", "Sb 1.024 -0.649 -3.528", "F 2.625 0.465 -1.116", "O -0.073 -1.852 2.435", "O -1.237 2.106 1.563", "O -1.943 -0.411 1.273", "H 1.276 2.168 -0.440", "H 2.260 -1.152 0.406", "H -1.360 -0.189 -1.553", "H -0.603 -0.187 -3.845", "H 1.603 0.898 -4.002", "H -0.736 2.327 2.363", "H 0.482 -1.682 1.632", "H -0.232 -2.808 2.441", "H -0.557 1.984 0.853", "H -1.766 0.542 1.545", "H -1.354 -0.983 1.853", "H -1.414 -0.478 0.237"], "intermediate 3": ["O -1.297 0.900 -0.481", "Si 0.258 1.426 -0.120", "O 1.510 0.522 -0.778", "O 0.292 0.098 1.299", "Sb 0.762 3.255 1.659", "F 0.286 2.576 -1.387", "O -2.169 -1.705 -0.814", "O 2.162 -2.169 -0.897", "O -0.018 -2.377 0.738", "H -1.721 1.415 -1.185", "H -1.924 -0.758 -0.691", "H -0.296 0.303 2.045", "H -0.248 2.538 2.851", "H -0.527 4.238 1.091", "H 1.968 -1.202 -0.898", "H -3.031 -1.803 -0.380", "H 1.861 0.905 -1.597", "H 0.737 -2.497 0.112", "H 2.051 -2.449 -1.818", "H 0.166 -0.908 1.083", "H -0.823 -2.310 0.168"], "saddle 5": ["O -0.175 -1.103 0.232", "Si 0.598 0.369 0.582", "O -0.171 1.291 -0.533", "O 0.288 0.385 2.182", "Sb 2.028 3.352 1.229", "F 2.114 -0.005 0.175", "O -0.653 -1.953 -2.000", "O -1.169 0.441 -3.012", "O -0.497 -2.961 1.944", "H -0.366 -1.503 -0.788", "H -2.112 0.648 -3.108", "H 0.636 1.164 2.649", "H 1.209 4.000 -0.157", "H 0.782 3.975 2.256", "H 0.122 2.223 -0.536", "H -1.052 -2.674 2.689", "H -0.883 -1.123 -2.516", "H 0.142 -2.324 -2.418", "H -0.895 0.863 -2.167", "H -0.290 -1.834 0.946", "H 0.344 -3.231 2.349"]}, "run_times": ["search by a learned potential (OrbMol-v2) plus a model of solvation, 2 runs (11 to 21 atoms): 238 to 1,330 s each on 16 vCPUs (AMD EPYC).", "convergence of saddles, with the descents to their ends, by B3LYP-D4 in C-PCM water, in PySCF, 6 runs (21 atoms): 276 to 1,075 s each on 8 vCPUs (AMD EPYC, Intel Xeon).", "relaxation of the lowest candidates by B3LYP-D4 in C-PCM water, in PySCF, 6 runs (21 atoms): 58 to 411 s each on 8 vCPUs (AMD EPYC, Intel Xeon).", "vibrations by B3LYP-D4 in C-PCM water, in PySCF, 10 runs (21 atoms): 336 to 551 s each on 16 vCPUs (AMD EPYC).", "def2-TZVPD single points in PySCF, in four functionals in SMD water, and in ωB97M-V also in C-PCM and a vacuum, 18 runs (2 to 21 atoms): 11 to 655 s each on 4 vCPUs (AMD EPYC, Intel Xeon).", "search by a learned potential (OrbMol-v2) plus a model of solvation, 4 runs (2 to 10 atoms): 11 to 142 s each on 4 vCPUs (AMD EPYC).", "relaxation of the lowest candidates by B3LYP-D4 in C-PCM water, in PySCF, 5 runs (2 to 11 atoms): 12 to 117 s each on 4 vCPUs (AMD EPYC).", "vibrations by B3LYP-D4 in C-PCM water, in PySCF, 5 runs (2 to 11 atoms): 7 to 153 s each on 4 vCPUs (AMD EPYC)."]}